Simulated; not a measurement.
{"formula": "V2PtGe", "space_group": "P4/mmm", "property": "magnetic ordering temperature, exchange couplings and magnons", "method": {"name": "r²SCAN linear response, with a classical Monte Carlo", "program": "The DFT code and UppASD 6.0.2"}, "notes": ["The spins are turned slightly, with all the electrons free to relax, and the energy is mapped on E = −Σ J e·e over pairs of unit vectors, so a positive J favours parallel spins.", "The Curie–Weiss temperature is much rougher than an ordering temperature, and can have the wrong sign where couplings compete.", "A coupling's neighbours are the number of such pairs that an atom of its first site has, on average.", "The values leave out spin–orbit coupling.", "The remaining notes are on the crystal's structure and ground state.", "r²SCAN can give a metal moments that are too large, or that the real one lacks, and can choose the wrong order."], "caution": "Some of these results are doubtful; see the notes after them.", "values": {"neel_temperature_K": 818, "mean_field_temperature_K": 1390, "curie_weiss_temperature_K": -1380, "model_keeps_the_order": true, "magnon_bandwidth_meV": 588, "fastest_magnon_speed_km_per_s": 150, "mean_spins_with_what_they_induce_μB": {"V": 1.6}, "chief_couplings": [{"pair": "V–V", "distance_Å": 2.65, "neighbours": 4, "spins": "opposed", "J_meV": -83.7}, {"pair": "V–V", "distance_Å": 3.74, "neighbours": 4, "spins": "parallel", "J_meV": -13.1}, {"pair": "V–V", "distance_Å": 4.09, "neighbours": 2, "spins": "parallel", "J_meV": 10.4}, {"pair": "V–V", "distance_Å": 5.29, "neighbours": 4, "spins": "parallel", "J_meV": 15.2}, {"pair": "V–V", "distance_Å": 5.54, "neighbours": 4, "spins": "parallel", "J_meV": -4.7}, {"pair": "V–V", "distance_Å": 5.54, "neighbours": 4, "spins": "parallel", "J_meV": -0.4}, {"pair": "V–V", "distance_Å": 5.92, "neighbours": 8, "spins": "opposed", "J_meV": -1.5}]}, "structure": {"cell": {"a": 3.743, "c": 4.088}, "sites": [["V", "2e", 0, 0.5, 0.5], ["Pt", "1a", 0, 0, 0], ["Ge", "1c", 0.5, 0.5, 0]], "relaxed_in": "r²SCAN", "starting_structure": "a calculated one from the Alexandria database"}, "ground_state": {"method": "r²SCAN", "program": "dft", "energy_above_hull_meV_per_atom": null, "magnetic_order": "antiferromagnetic"}, "notes_on_the_results": {"notes": ["The state that began with all its spins parallel has lost its moments, and lies 148 meV per spin above this order in r²SCAN, which is far less than parallel spins do in the model. So its spins don't follow the model, and none of these values can be relied on.", "In this calculation it is a metal.", "All of one atom's couplings add up to: V +360 meV. In such a sum each counts as positive where it favours this order. The model fades them out between 12 and 24 Å, and each sum is of the faded ones, though the chief couplings are given whole. In the model, parallel spins lie 359 meV per spin above this order, with the structure held.", "This order isn't quite stable in the model, but cooling it in UppASD finds nothing that is lower by a thousandth of its energy.", "In one direction its order has next to no stiffness, since its layers or chains are hardly coupled or since couplings cancel, and a lone layer or chain of such spins never quite orders. So the Monte Carlo's figure is only an estimate: the temperature at which the order spreads across the finite sample that was simulated, or across one of its layers. Whether and where the real crystal orders would depend on its anisotropy and on quantum fluctuations, which are left out.", "The magnons are from linear spin-wave theory without anisotropy. The long waves' speed in the slowest direction couldn't be settled. The higher magnons would be broadened by the electrons' spin flips.", "The response is on a k-mesh of 1,728 points, with a smearing of 0.1 eV.", "A metal's distant couplings converge slowly. In our test on 142 metals of up to 16 atoms, by the force theorem, a k-mesh 1.5 times as fine, with the couplings faded out by 36 Å, changed the mean-field temperature by a median 1%. It changed those stiffnesses and magnon speeds that we would give as values by a median 3%, and one in ten by over 14%, and it reversed the order's stability against small turns in 9 of the metals.", "The remaining notes are on the crystal's structure and ground state.", "The energy above the hull isn't given, since it didn't pass our checks."]}, "run_times": {"this_property": ["r²SCAN single point (4 atoms, 250 k-points, spin-polarised, light settings): 7 s on 4 vCPUs (AMD EPYC).", "r²SCAN single point with exchange couplings (4 atoms, 1,728 k-points, spin-polarised): 6.8 min on 4 vCPUs (Intel Xeon).", "UppASD, classical Heisenberg Monte Carlo temperature scan with the model's ground state and spin waves (2 spins and 1,974 couplings per cell, supercells of some thousands of spins): 12 min on 4 vCPUs (Intel Xeon).", "Together these used 74 vCPU-minutes."]}}